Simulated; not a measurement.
{"film": "amorphous In–Ga oxide (In:Ga = 2:1)", "defect": "an oxygen vacancy", "method": "Plane-wave PAW DFT in VASP 6.6.1, with the potentials In_d, Ga_d_GW, Zn, O and H, at 450 eV, in a periodic amorphous cell of about 72 metal atoms, made self-consistent at the one k-point (¼, ¼, ¼). Each run begins with a rough one in PBEsol, which in a charged cell gives a BRMIX warning, as it starts from neutral atoms. Every run is a single point at a structure that r²SCAN relaxed in our DFT code, in a cell that a learned potential had quenched. A defect's structure is a minimum from a search about one site. It needn't be the lowest there, nor its charge the stable one. The cell has one defect for about 100 O, and a uniform background cancels any charge. Its O are matched to the perfect film's by the least movement, which also names any vacant site, and a distance from the defect is from the nearest of that site and its H. r²SCAN and LAK are meta-GGAs, and HSE06 is a screened hybrid. A shift is a core electron's binding energy, as XPS sees it, less its element's mean in the perfect cell. An initial-state shift has no hole, and is that of the depth of r²SCAN's 1s level, for the metals too. A shift with the hole comes from the cost in total energy of taking an electron from one atom's O 1s, In 3d, Ga 2p or Zn 2p shell and out of the cell, while the valence electrons relax, without spin, and the atoms and the other core electrons are held. That cost less the 1s level's depth is set against its mean over eight O, or two atoms of that metal, drawn at random from the perfect cell, and the difference is added to the initial-state shift. A defect's cell is aligned with the perfect one on the levels of the half of the atoms that lie furthest from the defect. The atoms described are any hydroxyl's O, the nearest metal to any H on metal and, where electrons are trapped, the nearby metal or pair of metals whose spheres gain most s electrons in r²SCAN. Beside an H, those must also match the metals that hold the electrons in our DFT code. If that leaves no O or no metal, the most changed one is added, which is that within 4 Å whose 1s level the defect moves most, up or down. In, Ga and Zn count as bonded to O within 2.65, 2.35 and 2.5 Å, and to H within 2.45, 2.2 and 2.25, and H to O within 1.3.", "film's_making": "The film is modelled by 8 cubic, periodic and stoichiometric cells of 180 atoms, with no surface and no hydrogen of their own. A learned potential cooled each from a melt, at 10 K/ps from 1,900 to 700 K, at no pressure. r²SCAN relaxed the cells to zero pressure, though a cube keeps a shear stress of about 1 GPa, and aged them: it put a vacancy (neutral, and +2) or a proton at each O, or a hydride beside each metal atom, relaxed, undid that and relaxed again, and kept any form that was over 0.04 eV lower with no O–O or metal–metal bond. A wider search can still find lower ones. A sputtered or ALD film isn't made so, and its structure may differ.", "known_errors": "An initial-state shift can have the wrong sign beside a defect: in our first 450 or so defects, r²SCAN's hole added 0.4 to 1.0 eV at a hydroxyl, and took 0.3 to 1.0 eV from a metal with trapped electrons, 0.2 ± 0.1 from a hydride's metal and 0.1 ± 0.2 from an O beside a vacancy. Beside a charged defect that was alone, with no free carriers, the shifts would be roughly 0.2 eV higher for each positive charge and lower for each negative one, which can be 100% of them, and that isn't added. The few drawn atoms leave the zero of the shifts with a hole unsure by about 0.04 eV, or 8% of a shift of 0.5 eV. In five defects' cells, a cutoff of 600 eV or four k-points moved r²SCAN's shifts by at most 0.01 eV, or 2% of their mean size. Between gases, such shifts were within about 5% of those of PySCF with all electrons, though each metal had only two or three gases. No larger cell was tried, and no second code has repeated a film.", "lab_check": "Against hydroxyls' measured O 1s shifts in eight crystalline hydroxides and oxyhydroxides, r²SCAN's were 14% (0.16 eV) off on average, mostly too small, which passes our bar of 25%. LAK's and HSE06's were 12% off. In amorphous InGaZnO₄, ZnGa₂O₄ and ZnAl₂O₄, seven separations of O 1s from a metal's line, less the same in that metal's own oxide, were 92% (0.23 eV) off in r²SCAN, which misses that bar, though the sources themselves scatter by 0.1 to 0.3 eV. The shifts of metal–metal bonds in GaSe and InSe had the right sign and were 33% too small, but are too few for a test. No shift at a vacancy or a hydride was checked.", "series": "XPS shifts: oxygen vacancies in amorphous In–Ga oxide (In:Ga = 2:1)", "cell": {"name": "cell 2, site 110", "atoms_with_no_defect": "In48 Ga24 O108", "side_Å": 13.15, "film's_density_g/cm³": 6.44}, "charge": "+2", "metals_about_the_vacant_site_in_the_perfect_film": "In2Ga", "atoms_within_4_Å_of_the_defect_or_described_below,_by_their_numbers_in_this_cell,_xyz_in_Å": "the vacant site: 0.00 0.00 0.00; O 126: 0.17 -2.04 0.08; In 36: -0.37 -1.00 1.96; In 26: 1.44 -1.15 -1.27; O 143: 1.96 1.08 -1.36; O 177: 0.10 -0.36 -2.67; O 125: -2.56 0.72 -0.63; Ga 67: 1.05 2.57 -0.78; O 102: -0.01 2.82 0.68; O 86: 0.32 1.03 2.76; O 153: -2.12 0.45 2.22; In 43: -1.95 -0.34 -2.44; Ga 65: -1.16 2.10 2.10; O 135: 1.71 -1.83 2.17; O 85: -2.04 -2.23 1.42; O 131: -2.50 -1.97 -1.29; In 17: -3.36 -0.88 0.51; O 114: 3.29 -1.28 -0.29; Ga 59: -1.36 -3.28 -0.11; O 171: 3.23 0.79 1.40; O 138: -0.01 2.86 -2.29; In 39: 1.10 1.25 -3.52; In 25: 2.19 2.02 2.62; Ga 56: 1.47 -3.47 1.34", "atoms": [{"line": "O 1s of atom 126", "is": "the most changed O within 4 Å", "neighbours_(and_how_many_O_each_metal_has)": "Ga at 1.97 Å (6 O), In at 2.06 Å (5 O), In at 2.22 Å (6 O), Ga at 2.30 Å (5 O)", "from_the_defect_Å": 2.05, "in_the_perfect_film": "Ga at 1.90 Å (6 O), Ga at 1.93 Å (5 O), In at 2.06 Å (6 O)", "moved_from_there_Å": 0.86, "initial-state_shift_in_r²SCAN_eV": 0.07, "of_which_the_change_from_the_perfect_film_eV": 0.81, "shift_with_the_hole_eV": {"r²SCAN": -0.03, "LAK": -0.05, "HSE06": -0.03}}, {"line": "In 3d of atom 36", "is": "the most changed metal within 4 Å", "neighbours": "O at 2.11, 2.14, 2.22, 2.25, 2.28 and 2.29 Å; nearest metal Ga at 3.14 Å", "from_the_defect_Å": 2.23, "in_the_perfect_film": "O at 2.10, 2.14, 2.15, 2.17, 2.28 and 2.29 Å; nearest metal Ga at 3.06 Å", "moved_from_there_Å": 0.24, "initial-state_shift_in_r²SCAN_eV": 0.28, "of_which_the_change_from_the_perfect_film_eV": 0.66, "shift_with_the_hole_eV": {"r²SCAN": 0.21, "LAK": 0.23, "HSE06": 0.23}}], "other_atoms_within_4_Å": {"columns": "the atom (and its neighbours), its distance from the defect in Å, its initial-state shift in r²SCAN, and the change in that from the perfect film, in eV", "rows": ["In 26 (5 O, was 6 O) 2.24 -0.04 0.53", "O 143 (In3Ga) 2.62 0.59 0.51", "O 177 (In3) 2.69 0.10 0.14", "O 125 (In2Ga) 2.74 0.18 0.09", "Ga 67 (4 O) 2.88 0.29 0.18", "O 102 (InGa2, was In2Ga2) 2.90 0.51 0.11", "O 86 (In3Ga) 2.97 0.48 0.35", "O 153 (In2Ga2) 3.10 0.28 0.04", "In 43 (5 O) 3.15 0.11 -0.15", "Ga 65 (5 O) 3.18 0.35 0.08", "O 135 (In3Ga) 3.31 0.17 0.11", "O 85 (In2Ga) 3.34 -0.55 -0.04", "O 131 (In2Ga2) 3.43 0.08 0.03", "In 17 (6 O) 3.51 0.13 -0.17", "O 114 (In4) 3.54 -0.47 0.12", "Ga 59 (6 O) 3.55 -0.09 0.22", "O 171 (In3) 3.61 -0.47 -0.01", "O 138 (In3Ga) 3.66 0.14 -0.20", "In 39 (6 O) 3.89 0.42 0.04", "In 25 (5 O, was 6 O) 3.96 -0.01 0.12", "Ga 56 (5 O) 4.00 -0.01 0.34"]}, "initial-state_shifts_in_r²SCAN_of_the_cell's_107_O": {"mean_change_from_the_perfect_film_of_the_13_within_4_Å_eV": 0.16, "greatest_eV": {"here": 0.86, "at_the_same_sites_in_the_perfect_film": 0.73}, "number_over_+0.8_eV": {"here": 1, "at_the_same_sites_in_the_perfect_film": 0}}, "rough_addition_to_the_shifts_beside_the_defect_if_it_were_alone,_with_no_background_or_free_carriers,_as_a_point_charge_in_the_film's_calculated_static_permittivity_eV": 0.34, "mean_seconds_for_one_hole_on_16_vCPUs,_with_the_last_two_starting_from_r²SCAN's_orbitals": {"the start in PBEsol": 314, "r²SCAN": 496, "LAK": 688, "HSE06": 2676}, "run_times": ["r²SCAN ground state, with core levels and field gradients, in VASP, 2 runs (179 to 180 atoms): 514 to 943 s each on 16 vCPUs (AMD EPYC, Intel Xeon).", "single points with a core hole in r²SCAN, then LAK, then HSE06, in VASP, 2 runs (179 atoms): 3,129 to 5,224 s each on 16 vCPUs (AMD EPYC, Intel Xeon).", "LAK ground state, with core levels and field gradients, in VASP (179 atoms): 710 s on 16 vCPUs (Intel Xeon).", "HSE06 ground state, with core levels and field gradients, in VASP (179 atoms): 3,104 s on 16 vCPUs (AMD EPYC)."]}